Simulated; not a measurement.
{"series": "CH3NCCH2* → CH3NCCH* + H*, on the clean faces of conductors", "what_changes": "the face", "about": "These values are gathered from the members' own records, and the series may have further members that aren't given here. A pair of members is compared in the methods that have both. The methods disagree on it if two put it in opposite orders, each by more than any stated margin, and it's otherwise too close to tell if one is within that margin. Signs are counted likewise. A percentage is null where the mean size is within the margin. Agreement between methods doesn't show that they're right.", "quantities": [{"quantity": "the reaction's energy, in eV", "methods_and_checks": ["Plane-wave PAW DFT. rev-vdW-DF2 made the structures and vibrations, from starts that learned potentials proposed, and r²SCAN+rVV10, optB88-vdW and RPBE are single points on those structures. optB88-vdW is close kin to rev-vdW-DF2, so their agreement shows little, and RPBE has no dispersion, so it binds large fragments too weakly. A star marks what is adsorbed. Each fragment is alone in its cell on a clean face, where a film that grows is crowded and rough. Energies are electronic, with no zero-point energy unless they say so. Against 9 binding energies of H, O and small molecules on Ru, Rh and Ir, derived from measurements, the mean absolute error was 0.33 eV (29% of the mean size) in rev-vdW-DF2, 0.49 (43%) in r²SCAN+rVV10, 0.33 (29%) in optB88-vdW and 0.29 (25%) in RPBE. In rev-vdW-DF2, all of them were too strong. RPBE's error is mostly that of NH₃ and two alkanes, which it binds too weakly or not at all. In rev-vdW-DF2, 7 differences between them of over 0.2 eV (0.61 on average) were 25% off, and 100% had the right sign. So rev-vdW-DF2 missed our pass mark (0.2 eV and 25%, with differences under 50% off and 85% right in sign). Trends between faces are barely tested. No measured case had a halogen, a precursor or a large ligand, or was on Mo or a compound."], "members": [{"member": "Ru(10-11)", "rev-vdW-DF2": -0.29, "r²SCAN+rVV10": -0.4, "optB88-vdW": -0.14, "RPBE": -0.2}, {"member": "RuAl(100)", "rev-vdW-DF2": 0.62, "r²SCAN+rVV10": 0.66, "optB88-vdW": 0.66, "RPBE": 0.72}, {"member": "ScSi(010)", "rev-vdW-DF2": -0.14, "r²SCAN+rVV10": -0.17, "optB88-vdW": -0.21, "RPBE": -0.19}], "agreement": {"margin": 0.05, "all methods but RPBE": {"on_each_member's_sign": {"agree": 3, "disagree": 0}, "on_each_pair's_order": {"agree": 2, "disagree": 1}}, "all methods": {"on_each_member's_sign": {"agree": 3, "disagree": 0}, "on_each_pair's_order": {"agree": 2, "disagree": 1}}, "r²SCAN+rVV10 against rev-vdW-DF2": {"on_each_member's_sign": {"agree": 3, "disagree": 0}, "on_each_pair's_order": {"agree": 3, "disagree": 0}, "mean_difference": -0.0333, "mean_absolute_difference_as_percent_of_the_mean_size": 17.1, "mean_absolute_difference_in_changes_between_members_as_percent_of_their_mean_size": 16.5}, "optB88-vdW against rev-vdW-DF2": {"on_each_member's_sign": {"agree": 3, "disagree": 0}, "on_each_pair's_order": {"agree": 2, "disagree": 1}, "mean_difference": 0.04, "mean_absolute_difference_as_percent_of_the_mean_size": 24.8, "mean_absolute_difference_in_changes_between_members_as_percent_of_their_mean_size": 24.2}, "RPBE against rev-vdW-DF2": {"on_each_member's_sign": {"agree": 3, "disagree": 0}, "on_each_pair's_order": {"agree": 2, "disagree": 0, "too_close_to_tell": 1}, "mean_difference": 0.0467, "mean_absolute_difference_as_percent_of_the_mean_size": 22.9, "mean_absolute_difference_in_changes_between_members_as_percent_of_their_mean_size": 16.5}}}, {"quantity": "the barrier, as the rise from the reactants to the highest of them, the top and the products, in eV", "methods_and_checks": ["Plane-wave PAW DFT. rev-vdW-DF2 made the structures and vibrations, from starts that learned potentials proposed, and r²SCAN+rVV10, optB88-vdW and RPBE are single points on those structures. optB88-vdW is close kin to rev-vdW-DF2, so their agreement shows little, and RPBE has no dispersion, so it binds large fragments too weakly. A star marks what is adsorbed. Each fragment is alone in its cell on a clean face, where a film that grows is crowded and rough. Energies are electronic, with no zero-point energy unless they say so. Against 15 barriers of small molecules on Ru, Rh, Ir and NiAl, derived from measurements (three are those of functionals that match molecular beams, one of them RPBE), the mean absolute error was 0.41 eV (46% of the mean size) in rev-vdW-DF2, 0.50 (55%) in r²SCAN+rVV10, 0.35 (39%) in optB88-vdW and 0.16 (18%) in RPBE. On average rev-vdW-DF2 put the 7 from the gas 0.56 eV (77%) too low, the 5 splittings on the surface 0.29 eV (31%) too low and the 3 recombinations 0.28 eV (22%) too high. In rev-vdW-DF2, 29 differences between them of over 0.2 eV (0.87 on average) were 58% off, and 86% had the right sign. So rev-vdW-DF2 missed our pass mark (0.2 eV and 25%, with differences under 50% off and 85% right in sign). RPBE met it. Trends between faces are barely tested. No measured case had a halogen, a precursor or a large ligand, or was on Mo or a silicide."], "members": [{"member": "Ru(10-11)", "rev-vdW-DF2": 0.45, "r²SCAN+rVV10": 0.45, "optB88-vdW": 0.56, "RPBE": 0.51}, {"member": "RuAl(100)", "rev-vdW-DF2": 1.49, "r²SCAN+rVV10": 1.38, "optB88-vdW": 1.66, "RPBE": 1.66}, {"member": "ScSi(010)", "rev-vdW-DF2": 0.87, "r²SCAN+rVV10": 0.9, "optB88-vdW": 0.82, "RPBE": 0.87}], "agreement": {"margin": 0.05, "all methods but RPBE": {"on_each_member's_sign": {"agree": 3, "disagree": 0}, "on_each_pair's_order": {"agree": 3, "disagree": 0}}, "all methods": {"on_each_member's_sign": {"agree": 3, "disagree": 0}, "on_each_pair's_order": {"agree": 3, "disagree": 0}}, "r²SCAN+rVV10 against rev-vdW-DF2": {"on_each_member's_sign": {"agree": 3, "disagree": 0}, "on_each_pair's_order": {"agree": 3, "disagree": 0}, "mean_difference": -0.0267, "mean_absolute_difference_as_percent_of_the_mean_size": 5.0, "mean_absolute_difference_in_changes_between_members_as_percent_of_their_mean_size": 13.5}, "optB88-vdW against rev-vdW-DF2": {"on_each_member's_sign": {"agree": 3, "disagree": 0}, "on_each_pair's_order": {"agree": 3, "disagree": 0}, "mean_difference": 0.0767, "mean_absolute_difference_as_percent_of_the_mean_size": 11.7, "mean_absolute_difference_in_changes_between_members_as_percent_of_their_mean_size": 21.2}, "RPBE against rev-vdW-DF2": {"on_each_member's_sign": {"agree": 3, "disagree": 0}, "on_each_pair's_order": {"agree": 3, "disagree": 0}, "mean_difference": 0.0767, "mean_absolute_difference_as_percent_of_the_mean_size": 8.2, "mean_absolute_difference_in_changes_between_members_as_percent_of_their_mean_size": 16.3}}}]}